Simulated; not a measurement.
{"material": "amorphous Ge₃₇In₁₈Se₄₅", "family": "selector and phase-change alloys", "design": {"base": "Se", "second": "Ge", "second_percent": 37, "third": "In", "third_percent": 18, "fourth": null, "fourth_percent": 0}, "nominal_atomic_percent": {"Ge": 37.0, "In": 18.0, "Se": 45.0}, "method": "One cell of this glass, which learned potentials quenched from the melt and DFT then relaxed. One cell's values scatter about the glass's. The melts were cooled under a load, which was chosen to bring six trial glasses near their measured densities. So fast a quench leaves more disorder than a real glass has, and the composition may really crystallise or unmix. The cells were relaxed in r²SCAN+rVV10 at one k-point, without spin, first by VASP and then more tightly by our DFT code, which moved this cell's atoms by up to 0.20 Å. The density, the neighbours, the spectrum and HSE06's levels are our DFT code's, of the cells as it left them. The moduli, the formation energy and any dielectric constant are VASP's, of the cells as VASP had left them. A cell counts as relaxed if no force is over 0.15 eV/Å. A learned potential proposes how the ions follow a strain or a field, and directions in which it slides are pinned. That can leave one cell's modulus a fifth too high. The moduli are Voigt's averages, an upper bound. Neighbours are counted within 0.4 Å of the sum of their covalent radii but not across four-membered rings, and their means are over the atoms. The mean bond length averages each kind of bond's median. The formation energy is from the elements' crystals and molecules, whose runs had their own cutoff and k-meshes, with no correction. The electrons' responses are plain r²SCAN's. The spectrum is our DFT code's, of independent electrons on a 2×2×2 mesh, with the empty bands raised by HSE06's shift. Tauc's line is fitted where α is 100,000 to 400,000 per cm. The index is at 1550 nm, from that spectrum alone. The index leaves out the defects' absorption, below the Tauc gap or under 0.25 eV in r²SCAN. A nearly gapless cell's index can be a fifth from the others'. In plain r²SCAN this cell's gap is 0.33 eV at Γ, but it has none on the spectrum's mesh, so a gap at Γ overstates its band gap.", "check_against_measurements": {"summary": "Against measurements on chalcogenide films and glasses, this method's mean error, and its root-mean-square error in a change, were: density 3% low and 4% (32 cases, and 1 with no value); Young's modulus 14% low and 20% (32 cases); index 7% high and 11% (18 cases); dielectric constant κ 4% high and 24% (8 cases, and 2 with no value); Tauc gap 22% low and 29% (27 cases). Over amorphous materials of all sorts, they were 1% high and 2% for 50 bond lengths, and 1% high and 13% for 53 coordination numbers. Between like materials the Tauc gap did no better than predicting no change. There were too few cases to judge dielectric constant κ. No formation energy or thermal conductivity was compared. The check didn't have our DFT code's relaxation, spectra and levels, so the errors with those are untested.", "properties": {"density": {"bar": "met", "least_change_taken_as_resolved": "10%"}, "Young's modulus": {"bar": "missed, with an error in a change of 20%, against a bar of 13% and 44% for predicting no change", "least_change_taken_as_resolved": "22%"}, "refractive index": {"bar": "missed, with an error in a change of 11%, against a bar of 3.5% and 22% for predicting no change", "least_change_taken_as_resolved": "13%"}, "mean bond length": {"bar": "missed, with an error in a change of 2.7% among films, against a bar of 2% and 22% for predicting no change", "least_change_taken_as_resolved": "4%"}, "mean coordination number": {"bar": "missed, with an error in a change of 13% (15% among films), against a bar of 10% and 69% for predicting no change", "least_change_taken_as_resolved": "17%"}}, "failed": {"Tauc gap, between like materials": "an error in a change of 29%, against a bar of 9% and 24% for predicting no change"}}, "atoms_in_the_cell": {"Ge": 37, "In": 18, "Se": 45}, "density_g_per_cm3": 5.267, "youngs_modulus_gpa": null, "mean_coordination": 3.48, "mean_bond_length_angstrom": 2.614, "formation_energy_ev_per_atom": -0.236, "refractive_index": 3.899, "bulk_modulus_gpa": null, "shear_modulus_gpa": null, "hse06_gap_between_levels_at_gamma_ev": 0.476, "failures": ["It gave no response to a field. As VASP had left it, its gap in r²SCAN is under 0.25 eV, which is too narrow for a finite field."], "structure_from_the_learned_potential": {"cubic_cell_side_angstrom": 13.844, "positions_angstrom": {"Ge": [[7.332, 13.133, 4.541], [2.343, 9.823, 10.707], [7.834, 5.458, 9.76], [0.873, 10.868, 0.657], [1.82, 4.656, 7.221], [1.944, 5.382, 9.681], [11.91, 4.448, 11.591], [5.875, 0.019, 2.168], [8.763, 6.458, 13.44], [9.833, 5.827, 11.283], [6.982, 13.115, 10.101], [12.37, 7.962, 9.465], [8.568, 9.824, 5.866], [4.205, 8.195, 0.098], [1.293, 13.156, 8.882], [13.186, 6.261, 4.683], [3.258, 7.532, 10.192], [10.105, 12.425, 0.348], [10.884, 6.564, 7.742], [0.543, 13.617, 6.35], [2.901, 10.221, 13.142], [11.682, 2.974, 9.549], [7.911, 8.891, 13.516], [12.17, 0.682, 5.43], [8.142, 2.802, 4.84], [6.312, 13.11, 7.657], [1.558, 2.2, 6.958], [10.69, 2.781, 5.544], [13.703, 9.879, 10.677], [10.551, 4.073, 7.643], [12.12, 3.445, 0.131], [2.6, 13.437, 4.888], [9.242, 0.25, 10.687], [13.571, 6.067, 10.604], [10.176, 3.862, 1.822], [5.698, 2.741, 5.53], [4.592, 0.546, 6.249]], "In": [[3.518, 5.593, 5.47], [0.649, 2.658, 3.793], [0.805, 1.809, 11.691], [1.854, 5.291, 13.55], [12.693, 9.685, 7.2], [7.218, 11.029, 11.887], [9.08, 8.087, 3.34], [6.792, 9.425, 9.315], [11.943, 8.449, 13.611], [4.152, 0.038, 12.762], [5.918, 5.833, 2.547], [5.772, 4.489, 11.527], [0.311, 13.404, 1.552], [1.075, 9.864, 4.249], [10.474, 12.694, 6.171], [3.498, 9.816, 6.945], [6.862, 6.205, 6.161], [7.161, 1.564, 13.115]], "Se": [[1.307, 8.389, 6.413], [4.853, 11.514, 13.598], [12.786, 1.157, 13.4], [13.103, 11.425, 5.192], [9.196, 11.564, 4.088], [4.976, 1.906, 0.629], [0.183, 2.375, 9.188], [7.578, 12.988, 0.375], [0.741, 7.344, 12.401], [3.403, 11.132, 4.53], [5.11, 7.55, 4.674], [10.009, 10.665, 7.728], [2.71, 3.788, 11.554], [13.039, 11.0, 12.779], [9.401, 2.173, 12.183], [8.15, 5.217, 4.086], [4.438, 3.729, 3.674], [6.214, 8.643, 1.436], [3.309, 11.394, 9.077], [2.573, 0.505, 2.661], [0.336, 8.913, 1.977], [11.688, 4.231, 3.863], [0.221, 4.255, 1.35], [10.468, 8.179, 10.988], [8.405, 7.271, 8.016], [1.817, 13.319, 12.076], [10.479, 6.315, 1.309], [9.901, 11.974, 11.741], [8.091, 1.242, 2.953], [13.156, 11.611, 9.118], [5.321, 4.378, 7.277], [9.7, 9.952, 0.931], [6.368, 10.823, 6.807], [8.224, 0.37, 6.651], [8.396, 3.483, 8.501], [3.374, 6.439, 1.495], [3.489, 1.405, 8.186], [11.289, 7.685, 5.572], [5.653, 1.106, 10.886], [5.077, 7.318, 11.844], [7.122, 4.851, 0.313], [12.273, 0.738, 3.015], [13.343, 5.119, 6.867], [11.142, 0.626, 9.346], [4.709, 7.786, 8.255]]}}, "structure_relaxed_by_dft": {"cubic_cell_side_angstrom": 13.784, "positions_angstrom": {"Ge": [[7.574, 12.943, 4.423], [2.481, 10.017, 10.62], [8.054, 5.293, 9.78], [0.769, 11.07, 0.559], [1.933, 4.672, 7.412], [2.007, 5.517, 9.779], [12.113, 4.053, 11.457], [5.872, 0.203, 2.312], [8.719, 6.415, 13.334], [9.996, 5.686, 11.308], [6.712, 13.199, 10.081], [12.444, 7.873, 9.483], [8.743, 9.847, 5.903], [4.188, 8.277, 0.273], [1.404, 13.006, 8.712], [13.29, 6.394, 4.805], [3.26, 7.681, 10.241], [9.884, 12.52, 0.417], [10.94, 6.416, 7.82], [0.591, 13.053, 6.23], [2.785, 10.181, 13.095], [11.731, 2.86, 9.27], [7.838, 8.861, 13.462], [12.445, 0.768, 5.458], [7.998, 2.774, 4.941], [6.154, 13.054, 7.57], [1.507, 2.286, 6.875], [10.759, 2.648, 5.269], [0.008, 9.793, 10.608], [10.572, 3.975, 7.394], [12.079, 3.141, 0.179], [2.604, 13.26, 4.8], [9.034, 0.324, 10.65], [13.522, 5.93, 10.63], [10.262, 3.892, 1.933], [5.482, 2.751, 5.326], [4.466, 0.571, 6.18]], "In": [[3.451, 5.883, 5.661], [1.021, 3.166, 3.849], [0.574, 2.088, 11.83], [1.904, 5.207, 13.589], [12.481, 9.582, 7.227], [6.999, 10.978, 11.764], [8.815, 8.176, 3.34], [6.705, 9.382, 9.228], [11.759, 8.567, 13.581], [3.948, 0.139, 12.74], [5.807, 5.78, 2.475], [5.7, 4.712, 11.253], [13.728, 13.434, 1.673], [1.243, 9.792, 3.98], [10.637, 12.932, 6.654], [3.835, 9.595, 6.478], [6.922, 6.009, 6.226], [6.987, 1.794, 13.153]], "Se": [[1.613, 8.129, 5.909], [4.742, 11.536, 13.521], [12.298, 0.791, 13.375], [13.152, 11.204, 5.115], [9.598, 11.6, 4.268], [4.752, 1.98, 0.703], [0.187, 1.986, 8.983], [7.365, 13.073, 0.387], [0.309, 7.032, 12.69], [3.519, 11.118, 4.079], [5.283, 7.649, 4.869], [9.992, 10.67, 7.901], [2.898, 3.927, 11.435], [12.875, 10.941, 12.587], [9.231, 2.25, 12.077], [8.025, 5.169, 3.979], [4.019, 3.958, 3.757], [6.383, 8.527, 1.616], [3.373, 11.227, 8.609], [2.221, 0.643, 2.735], [0.238, 8.987, 1.772], [11.869, 4.25, 3.793], [0.712, 3.187, 0.877], [10.498, 8.086, 11.035], [8.378, 7.18, 8.088], [1.663, 13.438, 11.877], [10.397, 6.362, 1.297], [9.649, 11.978, 11.74], [8.093, 1.319, 2.941], [13.173, 11.496, 9.053], [5.286, 4.247, 7.24], [9.613, 9.968, 0.953], [6.465, 10.76, 6.692], [8.132, 0.333, 6.609], [8.444, 3.386, 8.399], [3.245, 6.482, 1.644], [3.409, 1.351, 8.16], [11.212, 7.605, 5.639], [5.491, 1.316, 10.895], [5.05, 7.398, 11.877], [6.985, 4.812, 0.118], [11.75, 0.372, 3.183], [13.384, 5.205, 6.95], [11.047, 0.532, 9.401], [4.699, 7.681, 8.344]]}}, "structure_as_vasp_had_left_it": {"cubic_cell_side_angstrom": 13.797, "positions_angstrom": {"Ge": [[7.569, 12.932, 4.387], [2.467, 9.972, 10.659], [8.083, 5.238, 9.79], [0.736, 11.016, 0.557], [1.932, 4.647, 7.386], [2.018, 5.502, 9.755], [12.146, 4.037, 11.463], [5.863, 0.235, 2.34], [8.729, 6.405, 13.345], [10.016, 5.663, 11.327], [6.746, 13.21, 10.091], [12.419, 7.836, 9.453], [8.743, 9.848, 5.903], [4.222, 8.284, 0.214], [1.428, 13.038, 8.74], [13.309, 6.413, 4.834], [3.289, 7.655, 10.22], [9.924, 12.541, 0.44], [10.863, 6.421, 7.817], [0.566, 13.057, 6.237], [2.802, 10.214, 13.13], [11.753, 2.849, 9.269], [7.862, 8.878, 13.474], [12.428, 0.757, 5.466], [7.994, 2.781, 4.945], [6.103, 13.041, 7.562], [1.514, 2.259, 6.845], [10.782, 2.668, 5.243], [13.786, 9.769, 10.597], [10.592, 3.964, 7.394], [12.116, 3.131, 0.185], [2.573, 13.286, 4.794], [9.066, 0.335, 10.692], [13.544, 5.922, 10.615], [10.301, 3.875, 1.95], [5.462, 2.772, 5.298], [4.458, 0.578, 6.138]], "In": [[3.45, 5.928, 5.689], [1.05, 3.15, 3.821], [0.588, 2.088, 11.823], [1.93, 5.224, 13.573], [12.468, 9.589, 7.216], [6.975, 11.1, 11.933], [8.81, 8.201, 3.327], [6.693, 9.509, 9.276], [11.766, 8.538, 13.589], [3.93, 0.18, 12.775], [5.81, 5.819, 2.508], [5.726, 4.682, 11.26], [13.745, 13.411, 1.676], [1.233, 9.801, 4.001], [10.601, 12.964, 6.694], [3.824, 9.65, 6.542], [6.92, 6.011, 6.219], [7.01, 1.818, 13.193]], "Se": [[1.595, 8.184, 5.992], [4.679, 11.613, 13.685], [12.328, 0.776, 13.401], [13.122, 11.222, 5.096], [9.611, 11.609, 4.276], [4.748, 2.033, 0.707], [0.205, 1.997, 8.968], [7.381, 13.091, 0.413], [0.348, 7.066, 12.654], [3.517, 11.136, 4.114], [5.287, 7.665, 4.85], [9.963, 10.668, 7.924], [2.924, 3.926, 11.417], [12.88, 10.93, 12.582], [9.276, 2.269, 12.118], [8.056, 5.183, 3.976], [4.002, 4.004, 3.738], [6.368, 8.552, 1.596], [3.438, 11.249, 8.758], [2.235, 0.621, 2.699], [0.225, 8.946, 1.79], [11.936, 4.266, 3.79], [0.75, 3.179, 0.846], [10.498, 8.071, 11.031], [8.374, 7.147, 8.122], [1.671, 13.429, 11.83], [10.402, 6.353, 1.301], [9.693, 12.009, 11.784], [8.101, 1.342, 2.93], [13.204, 11.49, 9.044], [5.285, 4.238, 7.242], [9.631, 9.98, 0.974], [6.451, 10.779, 6.622], [8.081, 0.325, 6.587], [8.463, 3.341, 8.393], [3.262, 6.534, 1.619], [3.42, 1.344, 8.15], [11.191, 7.59, 5.633], [5.525, 1.32, 10.923], [5.094, 7.389, 11.847], [6.988, 4.816, 0.133], [11.756, 0.378, 3.182], [13.401, 5.22, 6.971], [11.073, 0.519, 9.415], [4.709, 7.69, 8.315]]}}, "notes_on_the_results": {"why_null": "Values of youngs_modulus_gpa, bulk_modulus_gpa and shear_modulus_gpa that aren't known to be sound are left out."}, "run_times": ["melt and quench on a learned NEP in LAMMPS, and an anneal on PET-MAD-S 1.6, 6 runs (100 atoms): 1,089 to 1,172 s each on 4 vCPUs (AMD EPYC).", "r²SCAN+rVV10 relaxation in our DFT code, 6 runs (100 atoms): 146 to 362 s each on 8 vCPUs (AMD EPYC).", "r²SCAN optical spectrum and HSE06 levels in our DFT code, 6 runs (100 atoms): 98 to 172 s each on 16 vCPUs (AMD EPYC, Intel Xeon)."]}